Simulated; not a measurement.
{"title": "Cl* + H* → HCl(g), at neighbouring atoms of two dimers in one row (Si–Cl and Si–H) on Si(001)-2×1, strained by +3.0% in its plane", "sort": "recombinative desorption", "process": "epitaxy on Si from the vapour, or its doping, pretreatment or contamination", "equation": "Cl* + H* → HCl(g)", "surface": "Si(001)-2×1, strained by +3.0% in its plane: rows of dimers, eight to a cell. It is clean but for the reacting site. The site is neighbouring atoms of two dimers in one row (Si and Si), of which the first bears Cl and the second H. In the equation, * marks a group on the surface.", "series": [{"series": "recombinative desorption, as the strain changes (reaction: Cl* + H* → HCl(g); crystal: Si; face: (001)-2×1; cover of the other sites: none; at neighbouring atoms of two dimers in one row (Si–Cl and Si–H))", "what_changes": "the strain", "here": "strained by +3.0% in its plane"}, {"series": "recombinative desorption, as the reaction changes (crystal: Si; face: (001)-2×1; cover of the other sites: none; site: neighbouring atoms of two dimers in one row; strain: strained by +3.0% in its plane)", "what_changes": "the reaction", "here": "Cl* + H* → HCl(g), at neighbouring atoms of two dimers in one row (Si–Cl and Si–H)"}, {"series": "recombinative desorption, as the site changes (reaction: Cl* + H* → HCl(g); crystal: Si; face: (001)-2×1; cover of the other sites: none; strain: strained by +3.0% in its plane)", "what_changes": "the site", "here": "at neighbouring atoms of two dimers in one row (Si–Cl and Si–H)"}, {"series": "recombinative desorption, as the cover of the other sites changes (reaction: Cl* + H* → HCl(g); crystal: Si; face: (001)-2×1; strain: strained by +3.0% in its plane; at neighbouring atoms of two dimers in one row (Si–Cl and Si–H))", "what_changes": "the cover of the other sites", "here": "none"}], "method": {"slab": "The slab has 7 atomic layers, and was built, before its strain, at the bulk's r²SCAN+rVV10 lattice constants. Its lowest two layers are held, as is the underside's ending of H. The top's reconstruction and cover were chosen, and weren't tested against others. For this record DFT relaxed all but the 64 held atoms of the slab's 146 (Si₁₁₂H₃₃Cl), in a periodic cell of 15.84 by 15.84 Å at 90° (2.51 nm²) that is 25 Å high.", "dft": "Plane-wave PAW DFT in our DFT code, with a cutoff of 510 eV (around which the plane waves fade out), the single k-point (0.25, 0.25), Gaussian smearing of 0.02 eV and a dipole correction. Each gas is one molecule in a box, at the same cutoff. Structures were converged on r²SCAN+rVV10's own forces, to 0.03 eV/Å unless a doubt says otherwise, by our optimiser, in which a learned potential only chooses the next point. Each energy is then a single point with a search for lower electronic states, magnetic ones included. The values in HSE06-D3(BJ), rev-vdW-DF2 and RPBE are such single points on r²SCAN+rVV10's structures, and not those methods' own minima or saddles. RPBE has no dispersion term, so can put a state that dispersion binds, as it does a large adsorbed molecule, far too high.", "search": "Paths were searched with the potential PET-MAD (PET-MAD-S 1.6, learned from r²SCAN without spin), with D3(BJ) added. From 1 choice of reacting atoms it relaxed 95 poses with the bonds half made, tried to climb from 1 of them to saddles, and drove the bonds from 10 other starts, and found 8 paths, repeats included. 2 of the lowest paths were then tried in DFT. The record gives one that runs downhill from the gas if there is one, and otherwise the lowest, preferring those without side reactions. Each saddle has a negative curvature in DFT, and was followed down on both sides. A lower path, or another reaction altogether, may exist.", "zero_point_terms": "They are harmonic, from the vibrations of 9 atoms at and around the reacting bonds, with all the others held. Each is for r²SCAN+rVV10's own states, and needn't suit a method whose value is between others."}, "known_errors": ["This sort of step missed our check against measurements. Against 6 measured barriers to the desorption of H₂ from Si, Ge and diamond, and of HCl and HBr from Ge, with zero-point terms added and the lowest of our mechanisms for each, r²SCAN+rVV10 was off by 0.33 eV on average (15% of their mean size), and too high in 4. On the same structures the error was 0.34 eV (15%) in HSE06-D3(BJ), 0.43 eV (19%) in rev-vdW-DF2, 0.49 eV (21%) in RPBE. Of 8 differences over 0.3 eV between those cases, r²SCAN+rVV10 had the right sign in 8, and was off by 0.63 eV (39%) on average. Most of the references rest on desorption peaks with an assumed prefactor, and are uncertain by about 15%. The largest misses, on diamond, are each for one mechanism. ", "In 94 random steps of this kind, a second search with two to four times the tries found a path more than 0.1 eV lower, or one with no barrier, in 6, where barriers averaged 1.0 eV. Six slower ones hadn't ended, and neither search can find a mechanism that wasn't among its routes.", "On our structures, mostly of non-metals, VASP's single points repeated 133 of r²SCAN+rVV10's barriers to 0.008 eV on average (1% of their mean size), and 159 reaction energies to 0.012 eV (1%). A finer k-mesh moved such values by under 0.01 eV on average (under 1%), and by 0.17 eV at most.", "Energies are electronic ones, extrapolated to no smearing, with no zero-point, thermal or entropy terms and no spin–orbit coupling. They hold for this slab and coverage, and the slab's size wasn't varied for this case."], "doubts": ["Some of these results are doubtful; see the notes after them."], "reacting_bonds": {"site_and_mechanism": "the two groups join and leave", "bonds_to_form": ["Cl146–H145"], "bonds_to_break": ["Si15–H145"], "bonds_free_to_break_or_stay": ["Si11–Cl146"]}, "outcome": "One saddle was found on the path. The path's largest rise is from the surface before the step to the products apart.", "values": [{"quantity": "barrier", "definition": "The energy of the saddle less that of the surface before the step.", "eV": {"r²SCAN+rVV10": 2.6, "HSE06-D3(BJ)": 2.42, "rev-vdW-DF2": 2.19, "RPBE": 2.19}, "agreement": "The slab's 3 methods with dispersion span 0.41 eV, or 16% of r²SCAN+rVV10's value.", "zero_point_term_to_add_eV": {"r²SCAN+rVV10": -0.06}}, {"quantity": "reverse barrier", "definition": "The energy of the saddle less that of the path's end.", "eV": {"r²SCAN+rVV10": 0.05, "HSE06-D3(BJ)": 0.03, "rev-vdW-DF2": 0.05, "RPBE": 0.02}, "agreement": "The slab's 3 methods with dispersion span 0.02 eV.", "zero_point_term_to_add_eV": {"r²SCAN+rVV10": 0.01}}, {"quantity": "largest rise", "definition": "Each method's own largest rise from one state to a later one, between the reactants and the products, among the states that it calculated. In r²SCAN+rVV10 it's from the surface before the step to the products apart.", "eV": {"r²SCAN+rVV10": 2.87, "HSE06-D3(BJ)": 2.81, "rev-vdW-DF2": 2.58, "RPBE": 2.32}, "agreement": "The slab's 3 methods with dispersion span 0.29 eV, or 10% of r²SCAN+rVV10's value.", "zero_point_term_to_add_eV": {"r²SCAN+rVV10": -0.08}}, {"quantity": "reaction energy", "definition": "The energy of the products apart less that of the surface before the step. It's negative where the step releases energy. The surface after is the lowest of 3 relaxed forms.", "eV": {"r²SCAN+rVV10": 2.87, "HSE06-D3(BJ)": 2.81, "rev-vdW-DF2": 2.58, "RPBE": 2.32}, "agreement": "The slab's 3 methods with dispersion agree on the sign, and span 0.29 eV, or 10% of r²SCAN+rVV10's value. RPBE, without dispersion, has the same sign as r²SCAN+rVV10.", "zero_point_term_to_add_eV": {"r²SCAN+rVV10": -0.08}}, {"quantity": "reaction energy before anything leaves", "definition": "The energy of the path's end less that of the surface before the step.", "eV": {"r²SCAN+rVV10": 2.55, "HSE06-D3(BJ)": 2.39, "rev-vdW-DF2": 2.14, "RPBE": 2.17}, "agreement": "The slab's 3 methods with dispersion agree on the sign, and span 0.41 eV, or 16% of r²SCAN+rVV10's value. RPBE, without dispersion, has the same sign as r²SCAN+rVV10.", "zero_point_term_to_add_eV": {"r²SCAN+rVV10": -0.07}}, {"quantity": "desorption energy of what leaves", "definition": "The energy of the products apart less that of the path's end. It includes the surface's relaxation afterwards, and no barrier to it was searched for.", "eV": {"r²SCAN+rVV10": 0.32, "HSE06-D3(BJ)": 0.42, "rev-vdW-DF2": 0.43, "RPBE": 0.15}, "agreement": "The slab's 3 methods with dispersion agree on the sign, and span 0.11 eV, or 34% of r²SCAN+rVV10's value. RPBE, without dispersion, has the same sign as r²SCAN+rVV10.", "zero_point_term_to_add_eV": {"r²SCAN+rVV10": -0.01}}], "rate_constants": {"about": "log₁₀ of rates in s⁻¹ over one saddle at one site, by harmonic transition-state theory. Each takes its method's energies, and r²SCAN+rVV10's quantum vibrations of the atoms that the zero-point terms cover, with those under 50 cm⁻¹ raised to that. The spread is that of the methods with dispersion. It isn't the whole error, since tunnelling, other paths, anharmonic motion and the other atoms' entropy are left out. None is given where a barrier is too low for the theory, or from a molecule that the method binds by under 3kT. They haven't been checked against measurements, and aren't rates of growth or etching.", "tables": [{"of": "From the surface before the step over the saddle. The products lie above this saddle, so the whole step can be far slower.", "rates": [{"celsius": 400, "log10_per_second": {"r²SCAN+rVV10": -5.5, "HSE06-D3(BJ)": -4.2, "rev-vdW-DF2": -2.5, "RPBE": -2.4}, "spread_in_decades": 3.0}, {"celsius": 600, "log10_per_second": {"r²SCAN+rVV10": -1.0, "HSE06-D3(BJ)": 0.0, "rev-vdW-DF2": 1.3, "RPBE": 1.3}, "spread_in_decades": 2.3}, {"celsius": 800, "log10_per_second": {"r²SCAN+rVV10": 1.8, "HSE06-D3(BJ)": 2.6, "rev-vdW-DF2": 3.7, "RPBE": 3.7}, "spread_in_decades": 1.9}, {"celsius": 1000, "log10_per_second": {"r²SCAN+rVV10": 3.7, "HSE06-D3(BJ)": 4.4, "rev-vdW-DF2": 5.3, "RPBE": 5.3}, "spread_in_decades": 1.6}]}, {"of": "Backwards from the path's end over the saddle. The molecule can desorb instead, so this doesn't rank gases by how readily they react.", "rates": [{"celsius": 400, "log10_per_second": {"r²SCAN+rVV10": 11.7, "HSE06-D3(BJ)": 11.8, "rev-vdW-DF2": 11.7, "RPBE": null}, "spread_in_decades": 0.1}, {"celsius": 600, "log10_per_second": {"r²SCAN+rVV10": 11.8, "HSE06-D3(BJ)": 11.9, "rev-vdW-DF2": 11.8, "RPBE": null}, "spread_in_decades": 0.1}, {"celsius": 800, "log10_per_second": {"r²SCAN+rVV10": 11.9, "HSE06-D3(BJ)": 12.0, "rev-vdW-DF2": 11.9, "RPBE": null}, "spread_in_decades": 0.1}, {"celsius": 1000, "log10_per_second": {"r²SCAN+rVV10": null, "HSE06-D3(BJ)": 12.0, "rev-vdW-DF2": 11.9, "RPBE": null}}]}]}, "notes": ["HSE06-D3(BJ)'s values are less sure, since the program warned of the saddle, the path's end and the surface after the step (dispersion reference change)."], "states": {"about": "All of these are r²SCAN+rVV10's, unless a key names another method. An atom's number is its place in the cell, and a bonded neighbour is any atom within about 1.3 times the sum of the covalent radii, which at a saddle can be a mere contact. Energies count from the surface before the step, with any arriving gas far away. An imaginary wavenumber is from DFT's curvature along a direction that the optimiser's model gave, so its size is a lower limit. Stiff vibrations are the harmonic ones above 1300 cm⁻¹, of the atoms around the reacting bonds alone. Bader's charges are left out where their basins were doubtful, and on a slab with covalent bonds between like atoms, where their signs can mislead. Löwdin's are on another scale, and are too positive by the electrons that their orbitals miss, as their mean shows. Atoms' moments are Hirshfeld's. A slab's gap and edges are those of the whole thin slab at its k-points, surface states and underside included, so they aren't the material's own. Those points omit Γ, so they can overstate even the slab's gap, and serve only to compare states. Where a molecule has no bound empty level, its LUMO is a state of its box. The dipole is the whole cell's, and is positive where its positive end is on top.", "in_order": [{"state": "the surface before the step", "is": "a minimum", "energy_eV": 0.0, "lengths_Å": {"Cl146–H145": 3.94, "Si15–H145": 1.49, "Si11–Cl146": 2.08}, "stiff_vibrations_per_cm": [2170], "bonded_neighbours_Å": {"Si11": "Cl146 2.08, Si27 2.37, Si23 2.38, Si12 2.41", "Si15": "H145 1.49, Si27 2.38, Si31 2.38, Si16 2.41", "H145": "Si15 1.49", "Cl146": "Si11 2.08"}, "loewdin_charges_e": {"Si11": 0.38, "Si15": 0.17, "H145": -0.03, "Cl146": -0.24, "mean of all atoms": 0.04}, "moments_muB": {"cell": 0.0, "Si12": 0.55, "Si16": -0.54, "Si4": 0.36, "Si3": -0.36}, "gap_eV": {"r²SCAN+rVV10": 0.28, "HSE06-D3(BJ)": 0.58}, "band_edges_from_the_vacuum_eV": {"r²SCAN+rVV10": {"highest_filled": -5.15, "lowest_empty": -4.86}, "HSE06-D3(BJ)": {"highest_filled": -5.26, "lowest_empty": -4.68}}, "dipole_e_Å": -0.32}, {"state": "the path's start", "is": "a minimum", "energy_eV": 0.0, "lengths_Å": {"Cl146–H145": 3.94, "Si15–H145": 1.49, "Si11–Cl146": 2.08}}, {"state": "the saddle", "is": "a saddle", "energy_eV": 2.6, "lengths_Å": {"Cl146–H145": 1.32, "Si15–H145": 2.42, "Si11–Cl146": 3.66}, "angles_deg": {"Si15–H145–Cl146": 158, "Si11–Cl146–H145": 76}, "imaginary_wavenumber_per_cm": 24, "stiff_vibrations_per_cm": [2384], "bonded_neighbours_Å": {"Si11": "Si12 2.35, Si27 2.35, Si23 2.36", "Si15": "Si16 2.33, Si27 2.39, Si31 2.40", "H145": "Cl146 1.32", "Cl146": "H145 1.32"}, "loewdin_charges_e": {"Si11": 0.24, "Si15": -0.16, "H145": 0.23, "Cl146": -0.2, "mean of all atoms": 0.04}, "moments_muB": {"cell": 0.0, "Si4": 0.43, "Si3": -0.34}, "gap_eV": {"r²SCAN+rVV10": 0.3, "HSE06-D3(BJ)": 0.57}, "dipole_e_Å": -0.4}, {"state": "the path's end", "is": "a minimum", "energy_eV": 2.55, "lengths_Å": {"Cl146–H145": 1.34, "Si15–H145": 2.21, "Si11–Cl146": 5.86}, "stiff_vibrations_per_cm": [2056], "bonded_neighbours_Å": {"Si11": "Si12 2.34, Si27 2.35, Si23 2.36", "Si15": "Si16 2.34, Si27 2.39, Si31 2.40", "H145": "Cl146 1.34", "Cl146": "H145 1.34"}, "loewdin_charges_e": {"Si11": 0.22, "Si15": -0.15, "H145": 0.2, "Cl146": -0.22, "mean of all atoms": 0.04}, "moments_muB": {"cell": 0.0, "Si4": 0.43, "Si3": -0.32}, "gap_eV": {"r²SCAN+rVV10": 0.33, "HSE06-D3(BJ)": 0.59}, "dipole_e_Å": -0.41}, {"state": "the surface after the step", "is": "a minimum", "bonded_neighbours_Å": {"Si11": "Si12 2.30, Si27 2.35, Si23 2.35", "Si15": "Si16 2.31, Si31 2.39, Si27 2.40"}, "loewdin_charges_e": {"Si11": 0.08, "Si15": -0.11, "mean of all atoms": 0.04}, "moments_muB": {"cell": 0.0, "Si13": -0.43, "Si12": 0.43, "Si11": -0.33, "Si14": 0.33}, "gap_eV": {"r²SCAN+rVV10": 0.4, "HSE06-D3(BJ)": 0.63}, "band_edges_from_the_vacuum_eV": {"r²SCAN+rVV10": {"highest_filled": -5.09, "lowest_empty": -4.68}, "HSE06-D3(BJ)": {"highest_filled": -5.18, "lowest_empty": -4.54}}, "dipole_e_Å": -0.23}, {"state": "the leaving gas", "is": "a molecule of HCl", "lengths_Å": {"Cl146–H145": 1.28}, "stiff_vibrations_per_cm": [2971], "bonded_neighbours_Å": {"H145": "Cl146 1.28", "Cl146": "H145 1.28"}, "loewdin_charges_e": {"H145": 0.28, "Cl146": -0.19, "mean of all atoms": 0.05}, "homo_lumo_gap_eV": {"r²SCAN+rVV10": 7.77, "HSE06-D3(BJ)": 8.29}}]}, "structures": {"about": "Positions in Å of the reacting groups and the atoms that hold them, with the vacuum along +z. The slab is periodic in its plane, so two bonded atoms may be printed a cell apart. The minima and saddles are r²SCAN+rVV10's.", "the path's start": "Si11 8.66 7.92 14.75; Si12 11.07 7.94 14.73; Si15 8.67 11.85 14.79; Si16 11.08 11.86 14.72; Si23 8.04 5.91 13.61; Si27 8.03 9.90 13.59; Si31 8.02 13.81 13.60; H145 8.19 11.85 16.19; Cl146 7.95 7.95 16.70", "the saddle": "Si11 8.93 7.94 14.35; Si12 11.17 7.93 15.05; Si15 8.60 11.84 14.96; Si16 10.85 11.82 14.32; Si23 8.03 5.88 13.62; Si27 8.05 9.97 13.57; Si31 8.02 13.75 13.62; H145 7.41 10.38 16.48; Cl146 6.68 9.35 16.87", "the path's end": "Si11 8.94 7.93 14.32; Si12 11.17 7.92 15.04; Si15 8.60 11.86 14.97; Si16 10.86 11.82 14.35; Si23 8.04 5.88 13.61; Si27 8.03 9.98 13.62; Si31 8.02 13.75 13.60; H145 6.79 11.97 16.23; Cl146 5.52 12.08 16.66"}, "notes_on_the_results": {"doubts": ["In at least one state a bare dimer is flat, with opposed spins, where the clean face's are buckled. ", "Another proposed path, which might be lower, came to nothing in DFT. The path has a hump, at which no saddle was found.", "At the saddle none of the step's own bonds is clearly forming or breaking: each is either well beyond a bond's length or little changed by the unstable mode, in which Cl146 moves most. So it's either a very loose saddle or that of another motion on the way, such as a group's turning. Values that rest on it are this path's, and a better path may lie lower."]}, "run_times": ["relaxations with the learned potential PET-MAD and D3(BJ) (146 atoms): 65 s on 8 vCPUs (AMD EPYC).", "r²SCAN+rVV10 relaxation in our DFT code, with the learned potential PET-MAD choosing the steps, 9 runs (144 to 146 atoms): 141 to 3,423 s each on 16 vCPUs (AMD EPYC, Intel Xeon).", "r²SCAN+rVV10 single point in our DFT code, with a search for lower electronic states, 12 runs (144 to 146 atoms): 247 to 1,333 s each on 16 vCPUs (AMD EPYC, Intel Xeon).", "search for the step's paths with the learned potential PET-MAD and D3(BJ) (146 atoms): 4,965 s on 16 vCPUs (AMD EPYC).", "r²SCAN+rVV10 search for saddles and their ends in our DFT code, with the learned potential PET-MAD choosing the steps (146 atoms): 30,594 s on 16 vCPUs (Intel Xeon 6975P-C).", "r²SCAN+rVV10 relaxation of a molecule in our DFT code, with the learned potential PET-MAD choosing the steps (2 atoms): 32 s on 8 vCPUs (Intel Xeon).", "r²SCAN+rVV10 single point of a molecule in our DFT code, with a search for lower electronic states (2 atoms): 37 s on 8 vCPUs (Intel Xeon).", "rev-vdW-DF2 single point of a molecule in our DFT code, with a search for lower electronic states (2 atoms): 39 s on 8 vCPUs (Intel Xeon).", "RPBE single point of a molecule in our DFT code, with a search for lower electronic states (2 atoms): 22 s on 8 vCPUs (Intel Xeon).", "HSE06-D3(BJ) single point of a molecule in our DFT code, with a search for lower electronic states (2 atoms): 44 s on 8 vCPUs (Intel Xeon).", "rev-vdW-DF2 single point in our DFT code, with a search for lower electronic states (146 atoms): 610 s on 16 vCPUs (Intel Xeon).", "RPBE single point in our DFT code, with a search for lower electronic states (146 atoms): 357 s on 16 vCPUs (Intel Xeon).", "HSE06-D3(BJ) single point in our DFT code, with a search for lower electronic states (146 atoms): 785 s on 16 vCPUs (AMD EPYC).", "rev-vdW-DF2 single points on 3 structures in our DFT code, with a search for lower electronic states (146 atoms): 1,990 s on 16 vCPUs (Intel Xeon).", "RPBE single points on 3 structures in our DFT code, with a search for lower electronic states (146 atoms): 476 s on 16 vCPUs (AMD EPYC).", "HSE06-D3(BJ) single points on 3 structures in our DFT code, with a search for lower electronic states (146 atoms): 3,520 s on 16 vCPUs (Intel Xeon).", "r²SCAN+rVV10 force constants by finite differences in our DFT code, 4 runs (144 to 146 atoms): 2,215 to 4,258 s each on 16 vCPUs (AMD EPYC, Intel Xeon).", "r²SCAN+rVV10 force constants by finite differences in our DFT code (2 atoms): 78 s on 8 vCPUs (Intel Xeon)."]}